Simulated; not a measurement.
{"formula": "Co3Ni12Ir", "space_group": "P4/mmm", "property": "Mössbauer parameters", "of": {"nucleus": "193Ir"}, "method": {"name": "r²SCAN", "program": "dft", "known_error": "These runs use the DFT code's usual PAW data, as the ground state did."}, "notes": ["The hyperfine field rests on the calculated magnetic order, leaves out its orbital and dipolar parts, which can be as large, and isn't given as a value. It has hardly been tested at this nucleus, and may be several times off.", "Spin–orbit coupling is left out, which can move the gradients at and beside Ir. In our tests it moved some heavy elements' by next to nothing, and Bi's in Bi₂Se₃ by over half.", "The gradients are those of the magnetic state, whose order, uneven filling of the orbitals or slight distortion can give a site a gradient or an asymmetry that the structure's symmetry forbids.", "The remaining notes are on the crystal's structure and ground state.", "r²SCAN puts the magnetic metals Cr, Fe and Co too low in energy beside many of their compounds, so one that has been made can seem unstable, most of all where that element is among its competing phases.", "The magnetic orders were compared without spin–orbit coupling, which is strong on Ir, and can change which is lowest.", "r²SCAN can give a metal moments that are too large, or that the real one lacks, and can choose the wrong order."], "values": {"sites": {"Ir": {"isomer_shift_mm_per_s": 0.67, "quadrupole_splitting_mm_per_s": -0.55, "Vzz_1e21_V_per_m2": -3.59, "asymmetry": 0, "Vzz_axis": "along c", "contact_hyperfine_field_T": null}}}, "structure": {"cell": {"a": 3.559, "c": 13.758}, "sites": [["Co", "1a", 0, 0, 0], ["Co", "2g", 0, 0, 0.2446], ["Ni", "1c", 0.5, 0.5, 0], ["Ni", "1d", 0.5, 0.5, 0.5], ["Ni", "2h", 0.5, 0.5, 0.2456], ["Ni", "4i", 0, 0.5, 0.1226], ["Ni", "4i", 0, 0.5, 0.3677], ["Ir", "1b", 0, 0, 0.5]], "relaxed_in": "r²SCAN", "starting_structure": "a calculated one from the Alexandria database"}, "ground_state": {"method": "r²SCAN", "program": "dft", "energy_above_hull_meV_per_atom": 31, "magnetic_order": "ferromagnetic"}, "notes_on_the_results": {"notes": ["The parameters are for atoms at rest. Velocities are for the γ ray of 73 keV. The splitting has the sign of eQVzz, for the ground level's tabulated quadrupole moment Q of +751 mb (Stone, IAEA, INDC(NDS)-0833, 2021).", "At Ir the calculation gives a contact hyperfine field of −53.1 T, counted as positive along the crystal's net spin moment.", "By Löwdin's projections in the DFT code, Ir's d orbitals hold 8.15 electrons, and dxy + dx²−y² − (dxz + dyz)/2 − dz² is −0.03, with z along the axis of Vzz. These counts move charge from anions to cations, so they compare only between sites with like neighbours, and to about 0.03 electron. A positive imbalance makes Vzz more positive, but uneven p orbitals, which aren't counted, often outweigh it.", "The isomer shift is against Ir metal, from the density at the nucleus by a straight line that is fitted to the measured shifts of 7 sites. So few sites make the known error itself unsure, and five of them are complex ions, which we calculated in salts of our own choice."]}, "run_times": {"this_property": ["r²SCAN single point with electric field gradients (16 atoms, 1,014 k-points, spin-polarised): 2.8 min on 16 vCPUs (Intel Xeon).", "r²SCAN single point with electric field gradients on a coarser k-mesh as a check (16 atoms, 512 k-points, spin-polarised): 4.2 min on 4 vCPUs (Intel Xeon).", "r²SCAN single point (16 atoms, 1,352 k-points, spin-polarised): 3.3 min on 16 vCPUs (Intel Xeon).", "Together these used 1.9 vCPU-hours."]}}